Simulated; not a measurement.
{"material": "Pt(001) on NaCl(001) (rock salt structure)", "family": "metal films on oxides and halides", "design": {"metal": "Pt(001)", "substrate": "NaCl(001)"}, "interface": "Pt(001) on NaCl(001) (rock salt structure)", "metal_structure": "fcc", "model": "A clean film on a clean face, at 0 K. It is strained to a common cell with at least six of its atoms to a layer, and never to a smaller one or a multiple of that, even where the two lattices match, so it usually meets the face at many different sites. The work of adhesion is the work to part them, or twice the metal's surface energy if that is less. The contact angle follows from it by the Young–Dupré equation.", "method": "r²SCAN+rVV10 with PAW at 450 eV, in the DFT code. The learned potential PET-MAD searched for the face's reconstruction and the film's placing, and DFT relaxed the lowest that it found, with the ceramic's lower half held and the film's outer layers rigid. There is no dipole correction. Each material's crystal and surface energy, and an insulator's band edges, were calculated once beforehand, and aren't among this design's timed runs.", "check_against_measurements": {"summary": "The work of adhesion was compared with published wetting, mostly read at second hand (Harding 1970, Ogino 1973, Li 1992, Gladkikh 2015, and others). Nearly all is of liquid drops, whose works were divided by 0.78, the median ratio of the liquids' measured tensions to the calculated surface energies. On 46 pairs, changes were 0.73 J/m² off, against 0.84 for predicting none, but changes of substrate alone were no better than predicting none, and Fe, Co and Ni on silica came out about 1 J/m² too low. So the least change is supported only for a change of metal. A single contact angle, fitted to all pairs, does better, at 0.60. Pairs that reacted in the laboratory were left out, though some are allowed here, such as Ti on MgO. The angle was not scored, and the height and the barrier are unchecked. Three pairs that were found later, on Y₂O₃ and BaTiO₃, were missed by 0.4 to 0.6 J/m², and leave those figures nearly as they are. Only 16 of the listed crystals were compared, so the rest are unchecked, as are films of Sb, Bi and compounds.", "properties": {"work of adhesion": {"bar": "missed, with an error in a change of 0.73 J/m² where at most 0.45 was allowed, and 73% of signs right where 80% were needed", "least_change_taken_as_resolved": "0.8 J/m²"}}, "failed": {"a work of adhesion's change between two substrates": "an error in a change of 0.68 J/m², against a bar of 0.45 and 0.60 for predicting no change"}}, "work_of_adhesion_J_per_m2": 0.59, "work_to_part_J_per_m2": 0.59, "work_to_part_before_sides_relax_J_per_m2": 0.67, "work_to_part_by_PET_MAD_J_per_m2": 0.24, "given_back_as_sides_relax_J_per_m2": {"film": 0.05, "ceramic": 0.03}, "contact_angle_degrees": 140, "metal_surface_energy_J_per_m2": 2.5, "ceramic_surface_energy_mean_of_both_faces_J_per_m2": 0.27, "first_layer_above_highest_ceramic_atom_angstrom": 2.66, "first_layer_to_nearest_ceramic_atom": {"Pt–Na": {"least_angstrom": 2.99, "mean_angstrom": 3.24, "film_atoms": 10, "film_atoms_near_the_least": 6, "near_means_within_angstrom": 0.35}, "Pt–Cl": {"least_angstrom": 2.53, "mean_angstrom": 3.27, "film_atoms": 10, "film_atoms_near_the_least": 2, "near_means_within_angstrom": 0.35}}, "in_the_top_angstrom_of_a_cell_of_the_bare_face": "1 Cl and 1 Na", "area_angstrom2": 77.5, "film_principal_strains": [0.0028, 0.0028], "angle_as_laid_between_film_shortest_in_plane_bond_and_face_shortest_repeat_degrees": 8.1, "k_mesh": [3, 3, 1], "electron_barrier_with_HSE06_edges_eV": 3.44, "ceramic_HSE06_gap_on_its_mesh_eV": 6.65, "barrier_range_over_the_middle_atoms_eV": 0.32, "barrier_definition": "The bulk's HSE06 conduction edge, lined up on the electrostatic potential at the slab's middle atoms, less the slab's r²SCAN+rVV10 Fermi level. The range is the span of those atoms' line-ups. That span is between single sites of a thin, relaxed slab, and isn't the mean's error. In 173 test designs the innermost atoms alone moved the mean by at most about 0.25 eV.", "bulk_HSE06_and_r2SCAN_edges_seconds_on_16_CPUs": 3, "structure_relaxed_by_PET_MAD": {"cell_angstrom": [[3.937, 7.873, 0.0], [-7.873, 3.937, 0.0], [0.0, 0.0, 25.361]], "elements": ["Na", "Na", "Na", "Na", "Na", "Cl", "Cl", "Cl", "Cl", "Cl", "Na", "Na", "Na", "Na", "Na", "Cl", "Cl", "Cl", "Cl", "Cl", "Na", "Na", "Na", "Na", "Na", "Cl", "Cl", "Cl", "Cl", "Cl", "Pt", "Pt", "Pt", "Pt", "Pt", "Pt", "Pt", "Pt", "Pt", "Pt", "Pt", "Pt", "Pt", "Pt", "Pt", "Pt", "Pt", "Pt", "Pt", "Pt", "Pt", "Pt", "Pt", "Pt", "Pt", "Pt", "Pt", "Pt", "Pt", "Pt", "Pt", "Pt", "Pt", "Pt", "Pt", "Pt", "Pt", "Pt", "Pt", "Pt"], "positions_angstrom": [[-1.966, 5.905, 5.595], [-1.966, 9.842, 5.595], [-5.903, 5.905, 5.595], [1.97, 5.905, 5.595], [-1.966, 1.969, 5.595], [-3.935, 3.937, 5.5], [-3.935, 7.873, 5.5], [-7.872, 3.937, 5.5], [0.001, 3.937, 5.5], [0.001, 7.873, 5.5], [-3.937, 3.937, 8.342], [-3.937, 7.873, 8.342], [0.0, 0.0, 8.342], [-0.0, 3.937, 8.342], [-0.0, 7.873, 8.342], [-1.968, 5.905, 8.342], [-1.968, 9.842, 8.342], [-5.905, 5.905, 8.342], [1.968, 5.905, 8.342], [-1.968, 1.968, 8.342], [-1.959, 5.943, 11.17], [-1.98, 9.783, 11.229], [-5.892, 5.999, 11.209], [1.937, 5.88, 11.164], [-1.947, 1.966, 11.227], [-3.983, 3.921, 11.36], [-3.934, 7.898, 11.075], [-7.79, 3.948, 11.356], [-0.039, 3.939, 11.049], [0.018, 7.907, 11.13], [-5.598, 14.99, 14.063], [-6.015, 12.225, 14.054], [-6.414, 9.485, 14.11], [-2.854, 14.633, 14.036], [-8.352, 15.339, 13.781], [-8.779, 12.569, 13.937], [-9.155, 9.847, 14.107], [-3.252, 11.891, 13.788], [-11.555, 13.022, 13.962], [-7.964, 18.131, 14.024], [-4.048, 16.152, 15.983], [-4.429, 13.386, 15.936], [-4.768, 10.657, 15.928], [-5.205, 7.878, 15.955], [-6.85, 16.55, 15.941], [-7.221, 13.823, 15.913], [-7.582, 11.076, 15.968], [-9.586, 16.903, 15.861], [-9.916, 14.224, 15.804], [-10.342, 11.479, 15.938], [-5.615, 14.983, 17.898], [-6.008, 12.227, 17.898], [-6.402, 9.472, 17.898], [-2.859, 14.589, 17.898], [-8.37, 15.377, 17.898], [-8.764, 12.621, 17.898], [-9.158, 9.865, 17.898], [-3.253, 11.834, 17.898], [-11.52, 13.015, 17.898], [-7.977, 18.132, 17.898], [-4.04, 16.164, 19.861], [-4.434, 13.408, 19.861], [-4.827, 10.653, 19.861], [-5.221, 7.897, 19.861], [-6.796, 16.558, 19.861], [-7.189, 13.802, 19.861], [-7.583, 11.046, 19.861], [-9.551, 16.951, 19.861], [-9.945, 14.196, 19.861], [-10.338, 11.44, 19.861]]}, "structure_relaxed_by_DFT": {"cell_angstrom": [[3.937, 7.873, 0.0], [-7.873, 3.937, 0.0], [0.0, 0.0, 25.361]], "elements": ["Na", "Na", "Na", "Na", "Na", "Cl", "Cl", "Cl", "Cl", "Cl", "Na", "Na", "Na", "Na", "Na", "Cl", "Cl", "Cl", "Cl", "Cl", "Na", "Na", "Na", "Na", "Na", "Cl", "Cl", "Cl", "Cl", "Cl", "Pt", "Pt", "Pt", "Pt", "Pt", "Pt", "Pt", "Pt", "Pt", "Pt", "Pt", "Pt", "Pt", "Pt", "Pt", "Pt", "Pt", "Pt", "Pt", "Pt", "Pt", "Pt", "Pt", "Pt", "Pt", "Pt", "Pt", "Pt", "Pt", "Pt", "Pt", "Pt", "Pt", "Pt", "Pt", "Pt", "Pt", "Pt", "Pt", "Pt"], "positions_angstrom": [[-1.966, 5.905, 5.595], [-1.966, 9.842, 5.595], [-5.903, 5.905, 5.595], [1.97, 5.905, 5.595], [-1.966, 1.969, 5.595], [-3.935, 3.937, 5.5], [-3.935, 7.873, 5.5], [-7.872, 3.937, 5.5], [0.001, 3.937, 5.5], [0.001, 7.873, 5.5], [-3.937, 3.937, 8.342], [-3.937, 7.873, 8.342], [0.0, 0.0, 8.342], [0.0, 3.937, 8.342], [0.0, 7.873, 8.342], [-1.968, 5.905, 8.342], [-1.968, 9.842, 8.342], [-5.905, 5.905, 8.342], [1.968, 5.905, 8.342], [-1.968, 1.968, 8.342], [-1.938, 5.923, 11.15], [-1.966, 9.762, 11.177], [-5.89, 5.98, 11.173], [1.942, 5.876, 11.148], [-1.946, 1.953, 11.185], [-4.0, 3.901, 11.325], [-3.925, 7.878, 11.077], [-7.772, 3.923, 11.309], [-0.03, 3.914, 11.039], [0.031, 7.898, 11.076], [-5.602, 14.976, 14.051], [-6.04, 12.231, 14.047], [-6.418, 9.489, 14.081], [-2.849, 14.624, 14.028], [-8.356, 15.348, 13.795], [-8.794, 12.584, 13.971], [-9.17, 9.849, 14.081], [-3.285, 11.877, 13.8], [-11.554, 13.02, 13.981], [-7.974, 18.133, 14.022], [-4.051, 16.154, 15.951], [-4.421, 13.386, 15.912], [-4.789, 10.664, 15.908], [-5.218, 7.888, 15.936], [-6.843, 16.542, 15.916], [-7.226, 13.819, 15.906], [-7.593, 11.062, 15.945], [-9.573, 16.905, 15.855], [-9.934, 14.229, 15.826], [-10.35, 11.464, 15.928], [-5.62, 14.981, 17.837], [-6.014, 12.225, 17.837], [-6.408, 9.47, 17.837], [-2.865, 14.587, 17.837], [-8.376, 15.375, 17.837], [-8.77, 12.619, 17.837], [-9.163, 9.863, 17.837], [-3.258, 11.832, 17.837], [-11.525, 13.013, 17.837], [-7.982, 18.13, 17.837], [-4.045, 16.162, 19.8], [-4.439, 13.406, 19.8], [-4.833, 10.651, 19.8], [-5.226, 7.895, 19.8], [-6.801, 16.556, 19.8], [-7.195, 13.8, 19.8], [-7.588, 11.044, 19.8], [-9.557, 16.949, 19.8], [-9.95, 14.194, 19.8], [-10.344, 11.438, 19.8]]}, "notes_on_the_results": {"warnings": ["The ceramic itself would cleave for less than the work of adhesion, at 0.54 J/m²."]}, "run_times": ["search of a film's placings with PET-MAD (70 atoms): 47 s on 16 vCPUs (AMD EPYC).", "r²SCAN+rVV10 relaxation of a slab, 5 runs (30 to 70 atoms): 21 to 147 s each on 16 vCPUs (AMD EPYC, Intel Xeon).", "r²SCAN+rVV10 levels of a slab (70 atoms): 35 s on 16 vCPUs (AMD EPYC)."]}